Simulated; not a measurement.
{"formula": "TiPtAuAl", "space_group": "F-43m", "property": "relaxed structure and formation energy", "method": {"name": "r²SCAN", "program": "dft", "known_error": "On alloys and other crystals with few anions or none in our tests, it missed measured formation enthalpies by 0.05 eV per atom and volumes by 1.5% on average. Its competing phases and elements may have used any of our builds. Put on one zero, their energies agreed within 0.13 meV per atom in nine of ten, but about one magnetic run in fifty ended in another state."}, "notes": ["A learned potential took the relaxation's first steps, and DFT finished it. No distortion of lower symmetry was looked for, except any that an order of spins or orbitals brings, so the crystal may be unstable against one.", "The values with spin–orbit coupling rest on a further run, with no atom moved. All the others leave it out.", "The hull is built from a list of measured and predicted phases of these elements, in the same method. Most of those were relaxed by a learned potential and then loosely by DFT, which in a few left the potential's cell as it was.", "In our tests the cohesive energies of 22 transition metals missed by 0.4 eV per atom on average, and a compound carries its elements' errors in proportion.", "The states at the Fermi level are averaged over about 0.1 eV.", "The formation energy is relative to ω-Ti (lower in r²SCAN than its usual form), fcc Pt, fcc Au and fcc Al.", "Our list of phases has no other structure of this formula, so none was compared."], "structure": {"cell": {"a": 6.324}, "sites": [["Ti", "4a", 0, 0, 0], ["Pt", "4c", 0.25, 0.25, 0.25], ["Au", "4d", 0.75, 0.75, 0.75], ["Al", "4b", 0.5, 0.5, 0.5]], "relaxed_in": "r²SCAN", "before_relaxation": {"source": "a calculated one from the Alexandria database", "space_group": "F-43m", "cell": {"a": 6.365}, "sites": [["Ti", "4a", 0, 0, 0], ["Pt", "4c", 0.25, 0.25, 0.25], ["Au", "4d", 0.75, 0.75, 0.75], ["Al", "4b", 0.5, 0.5, 0.5]]}}, "values": {"formation_energy_eV_per_atom": -0.729, "energy_above_hull_meV_per_atom": 105, "cohesive_energy_eV_per_atom": 5.07, "band_gap_eV": 0.0, "states_at_fermi_level_per_eV_per_atom": 0.6, "unenhanced_sommerfeld_coefficient_mJ_per_K2_per_mol_of_atoms": 1.42, "density_g_per_cm3": 12.26, "volume_Å3_per_atom": 15.8, "magnetic_order": "none", "formation_energy_with_spin_orbit_eV_per_atom": -0.733, "band_gap_with_spin_orbit_eV": 0.0, "states_at_fermi_level_with_spin_orbit_per_eV_per_atom": 0.6, "dimensions_of_bonding": 3, "is_polar": false, "nearest_neighbours_Å": {"Pt–Al": 2.74, "Ti–Au": 2.74}, "neighbours": {"Ti": "4 Au at 2.74 Å, 4 Pt at 2.74 Å and 6 Al at 3.16 Å", "Pt": "4 Al at 2.74 Å, 4 Ti at 2.74 Å and 6 Au at 3.16 Å", "Au": "4 Ti at 2.74 Å, 4 Al at 2.74 Å and 6 Pt at 3.16 Å", "Al": "4 Pt at 2.74 Å, 4 Au at 2.74 Å and 6 Ti at 3.16 Å"}, "lowest_mixture_of_other_formulas": [{"formula": "TiAu2", "space_group": "Cmcm", "share_of_atoms": 0.375, "formation_energy_eV_per_atom": -0.489, "structure_is_from": "our own calculations"}, {"formula": "Pt2Al3", "space_group": "P-3m1", "share_of_atoms": 0.312, "formation_energy_eV_per_atom": -1.083, "structure_is_from": "the Materials Project"}, {"formula": "TiPtAl", "space_group": "P-62c", "share_of_atoms": 0.188, "formation_energy_eV_per_atom": -0.994, "structure_is_by_analogy": true}, {"formula": "TiPt", "space_group": "P2_1/m", "share_of_atoms": 0.125, "formation_energy_eV_per_atom": -1.005, "structure_is_by_analogy": true}], "energy_above_that_mixture_meV_per_atom": 105}, "notes_on_the_results": {"notes": ["No lower state came from starting with parallel or opposed spins."]}, "run_times": {"relaxation_and_ground_state": ["The learned potential PET-MAD, first guess at the structure, which DFT may not use (4 atoms): 14 s on 4 vCPUs (Intel Xeon).", "r²SCAN single point, 7 runs: from 5 s (4 atoms, 8×8×8 k-mesh, light settings) to 15 s (8 atoms, 256 k-points, spin-polarised, light settings) on 4 vCPUs (AMD EPYC), summing to 60 s.", "r²SCAN relaxation, 2 runs (4 atoms, 4 steps): 8 s (9×9×9 k-mesh) and 17 s (15×15×15 k-mesh) on 4 vCPUs (AMD EPYC).", "r²SCAN single point with band energies (4 atoms, 9×9×9 k-mesh, bands at 132 k-points): 8 s on 4 vCPUs (AMD EPYC).", "r²SCAN single point with density of states (4 atoms, 13×13×13 k-mesh): 11 s on 4 vCPUs (Intel Xeon).", "r²SCAN+SOC single point with density of states (4 atoms, 13×13×13 k-mesh): 9 s on 16 vCPUs (AMD EPYC).", "Together these used 10 vCPU-minutes."]}}